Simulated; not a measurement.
{"formula": "LiPdGaF6", "space_group": "P-31c", "property": "infrared spectrum", "method": {"name": "r²SCAN, from the harmonic vibrations at Γ and the Born charges, with those charges from Berry phases, and with the electronic permittivity in HSE06", "program": "dft", "known_error": "In our tests of r²SCAN on 200 measured infrared and Raman lines of 41 crystals, half of the frequencies were within 1.6% and nine in ten within 7%, soft ones worst, but no intensity was compared with a measurement; none of those tests was on a magnet."}, "notes": ["In our tests HSE06's electronic permittivity was 5% below the measured one in MnO, and 7 to 25% below PBEsol+U's in four oxides.", "By symmetry, the optical modes are 3A1g + 8Eg, seen in Raman spectra alone; 5A2u + 9Eu, seen in infrared spectra alone; and 4A1u + 5A2g, seen in neither.", "Only a few kinds of bond are examined in naming a mode's motion, so it may also stretch others.", "The lines are at their harmonic, transverse frequencies. Stability away from Γ wasn't calculated. Intensities are areas, averaged over directions and for a mole of the formula as it's written. A relative one has the largest as 100, and is null where symmetry forbids the line. Brackets give the direction of the field that is absorbed. Only the main shares of the kinetic energy are given.", "The remaining notes are on the crystal's structure and ground state.", "r²SCAN can choose the wrong magnetic order, or give one to a crystal that really has none."], "caution": "Some of these results are doubtful; see the notes after them.", "values": {"infrared_active_lines": 14, "strongest_line_cm-1": 412, "its_intensity_km_per_mol": 549, "total_intensity_km_per_mol": 2543, "highest_polar_longitudinal_frequency_cm-1": 594, "lines": [{"frequency_cm-1": 107, "symmetry": "Eg", "relative_intensity": null, "raman_active": true, "kinetic_energy": "F 59%, Ga 38%", "motion": "shifts GaF₆ groups"}, {"frequency_cm-1": 114, "symmetry": "Eu (⊥ c)", "relative_intensity": 0, "raman_active": false, "kinetic_energy": "Pd 58%, F 42%"}, {"frequency_cm-1": 121, "symmetry": "A2g", "relative_intensity": null, "raman_active": false, "kinetic_energy": "F 55%, Ga 45%", "motion": "shifts GaF₆ groups"}, {"frequency_cm-1": 137, "symmetry": "A2u (∥ c)", "relative_intensity": 8, "raman_active": false, "kinetic_energy": "F 59%, Pd 37%"}, {"frequency_cm-1": 158, "symmetry": "A1u", "relative_intensity": null, "raman_active": false, "kinetic_energy": "Pd 89%"}, {"frequency_cm-1": 171, "symmetry": "Eu (⊥ c)", "relative_intensity": 3, "raman_active": false, "kinetic_energy": "F 72%, Pd 26%"}, {"frequency_cm-1": 171, "symmetry": "Eg", "relative_intensity": null, "raman_active": true, "kinetic_energy": "F 99%", "motion": "turns GaF₆ groups"}, {"frequency_cm-1": 180, "symmetry": "Eu (⊥ c)", "relative_intensity": 5, "raman_active": false, "kinetic_energy": "Pd 47%, F 41%"}, {"frequency_cm-1": 195, "symmetry": "A2g", "relative_intensity": null, "raman_active": false, "kinetic_energy": "F 41%, Li 41%, Ga 18%", "motion": "bends GaF₆ groups"}, {"frequency_cm-1": 201, "symmetry": "A2u (∥ c)", "relative_intensity": 3, "raman_active": false, "kinetic_energy": "Ga 40%, F 30%, Li 30%", "motion": "bends GaF₆ groups"}, {"frequency_cm-1": 226, "symmetry": "Eg", "relative_intensity": null, "raman_active": true, "kinetic_energy": "F 84%", "motion": "bends GaF₆ groups"}, {"frequency_cm-1": 234, "symmetry": "Eu (⊥ c)", "relative_intensity": 5, "raman_active": false, "kinetic_energy": "F 62%, Ga 23%", "motion": "bends GaF₆ groups"}, {"frequency_cm-1": 249, "symmetry": "A1u", "relative_intensity": null, "raman_active": false, "kinetic_energy": "F 100%", "motion": "bends GaF₆ groups"}, {"frequency_cm-1": 271, "symmetry": "A1g", "relative_intensity": null, "raman_active": true, "kinetic_energy": "F 100%", "motion": "bends GaF₆ groups"}, {"frequency_cm-1": 281, "symmetry": "Eg", "relative_intensity": null, "raman_active": true, "kinetic_energy": "F 89%", "motion": "bends GaF₆ groups"}, {"frequency_cm-1": 284, "symmetry": "A2g", "relative_intensity": null, "raman_active": false, "kinetic_energy": "F 85%", "motion": "turns GaF₆ groups"}, {"frequency_cm-1": 288, "symmetry": "A2u (∥ c)", "relative_intensity": 23, "raman_active": false, "kinetic_energy": "F 71%, Pd 24%", "motion": "turns GaF₆ groups"}, {"frequency_cm-1": 290, "symmetry": "Eu (⊥ c)", "relative_intensity": 68, "raman_active": false, "kinetic_energy": "F 85%", "motion": "bends GaF₆ groups"}, {"frequency_cm-1": 334, "symmetry": "A2u (∥ c)", "relative_intensity": 39, "raman_active": false, "kinetic_energy": "Li 66%, F 23%"}, {"frequency_cm-1": 342, "symmetry": "Eg", "relative_intensity": null, "raman_active": true, "kinetic_energy": "F 84%, Ga 15%", "motion": "bends GaF₆ groups"}, {"frequency_cm-1": 348, "symmetry": "A1g", "relative_intensity": null, "raman_active": true, "kinetic_energy": "F 100%", "motion": "bends GaF₆ groups"}, {"frequency_cm-1": 354, "symmetry": "Eu (⊥ c)", "relative_intensity": 37, "raman_active": false, "kinetic_energy": "F 77%, Ga 15%", "motion": "bends GaF₆ groups"}, {"frequency_cm-1": 367, "symmetry": "A1u", "relative_intensity": null, "raman_active": false, "kinetic_energy": "F 92%", "motion": "bends GaF₆ groups"}, {"frequency_cm-1": 368, "symmetry": "A2g", "relative_intensity": null, "raman_active": false, "kinetic_energy": "F 53%, Li 46%"}, {"frequency_cm-1": 386, "symmetry": "Eg", "relative_intensity": null, "raman_active": true, "kinetic_energy": "F 80%, Li 16%", "motion": "stretches Ga–F antisymmetrically"}, {"frequency_cm-1": 390, "symmetry": "Eu (⊥ c)", "relative_intensity": 21, "raman_active": false, "kinetic_energy": "F 83%", "motion": "stretches Ga–F antisymmetrically"}, {"frequency_cm-1": 412, "symmetry": "Eu (⊥ c)", "relative_intensity": 100, "raman_active": false, "kinetic_energy": "Li 84%"}, {"frequency_cm-1": 417, "symmetry": "Eg", "relative_intensity": null, "raman_active": true, "kinetic_energy": "Li 77%, F 22%"}, {"frequency_cm-1": 471, "symmetry": "A2u (∥ c)", "relative_intensity": 84, "raman_active": false, "kinetic_energy": "F 79%, Ga 20%", "motion": "stretches Ga–F antisymmetrically"}, {"frequency_cm-1": 499, "symmetry": "Eg", "relative_intensity": null, "raman_active": true, "kinetic_energy": "F 83%, Ga 16%", "motion": "stretches Ga–F antisymmetrically"}, {"frequency_cm-1": 499, "symmetry": "Eu (⊥ c)", "relative_intensity": 68, "raman_active": false, "kinetic_energy": "F 85%", "motion": "stretches Ga–F antisymmetrically"}, {"frequency_cm-1": 558, "symmetry": "A1u", "relative_intensity": null, "raman_active": false, "kinetic_energy": "F 97%", "motion": "stretches Ga–F symmetrically"}, {"frequency_cm-1": 560, "symmetry": "A1g", "relative_intensity": null, "raman_active": true, "kinetic_energy": "F 100%", "motion": "stretches Ga–F symmetrically"}, {"frequency_cm-1": 579, "symmetry": "A2g", "relative_intensity": null, "raman_active": false, "kinetic_energy": "F 66%, Ga 23%", "motion": "stretches Ga–F antisymmetrically"}]}, "structure": {"cell": {"a": 5.056, "c": 9.228}, "sites": [["Li", "2c", "1/3", "2/3", 0.25], ["Pd", "2b", 0, 0, 0], ["Ga", "2d", "2/3", "1/3", 0.25], ["F", "12i", 0.0149, 0.3622, 0.6364]], "relaxed_in": "r²SCAN", "starting_structure": "a calculated one from the Materials Project"}, "ground_state": {"method": "r²SCAN", "program": "dft", "energy_above_hull_meV_per_atom": 0, "magnetic_order": "antiferromagnetic"}, "notes_on_the_results": {"notes": ["The second strongest line, at 471 cm⁻¹, is 84% as strong as the strongest, so a small error could make them change places.", "The Born charges, as means over directions and each element's atoms, are 1.12 for Li, 2.38 for Pd, 3.26 for Ga and −1.13 for F. A line's dipole needn't follow from the mean Born charges, since their principal values run from −1.83 to −0.67 for F.", "The remaining notes are on the crystal's structure and ground state.", "Without a U, the gap in r²SCAN of a compound with moments on an open d shell can be several times too narrow."]}, "run_times": {"this_property": ["r²SCAN finite-difference Γ-point phonons with their ground state (18 atoms, 75 k-points, spin-polarised): 2.8 min on 16 vCPUs (AMD EPYC).", "r²SCAN single point with Berry-phase polarisation, 10 runs (18 atoms, 144 k-points, spin-polarised): 9 to 29 s each on 16 vCPUs (AMD EPYC), summing to 3.5 min.", "HSE06 single point (18 atoms, 32 k-points, spin-polarised): 25 s on 16 vCPUs (AMD EPYC).", "HSE06 DFPT permittivity and Born charges with their ground state (18 atoms, 32 k-points, further k-points of its own for the field's response, spin-polarised): 5.1 min on 32 vCPUs (Intel Xeon).", "Together these used 4.5 vCPU-hours."]}}